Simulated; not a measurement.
{"title": "The residual resistivity of Al3V (D022) with a long-range order of 0.75", "composition, at.%": {"Al": 75.0, "V": 25.0}, "the perfect crystal": "Al3V (D022), I4/mmm (139)", "series": ["The residual resistivity of Al3V (D022) as it loses its order", "The residual resistivity of aluminides with a long-range order of about 0.75"], "method": "The Kubo–Greenwood formula, summed by our own script on the levels and velocities of plane-wave PAW DFT in VASP 6.6.1, in PBEsol, r²SCAN and LDA, all on structures that PBEsol relaxed at 400 eV on 2×2×2 k-points. Each method has one self-consistent run on each cell, on 8 other inequivalent k-points, at 400 eV, with a Gaussian smearing of 0.1 eV and the PBE PAW datasets Al and V_pv. The moments are collinear and began parallel, but were free to turn over, and no other magnetic order was tried. Each spin's resistivity is fitted alone, and the two are combined in parallel, as if no spin flipped. PBEsol comes first, since r²SCAN tends to overestimate metals' moments. Since weak moments are easily lost, each run's charge first settled without spin, and moments of 1.2 μB on each V then had 20 steps of plain mixing, before Pulay's. The atoms' relaxation lacked that care, and may have had smaller moments or none. The perfect crystal was run without spin. A periodic cell conducts perfectly by itself, so each one's conductivity, as a mean over directions, was summed with an added scattering rate η of 0.1 to 0.5 eV (a Lorentzian's half width), and fitted to 1/(ρ + aη) + cη. The result is the cells' mean ρ, and the extrapolation is our own. The atoms are at rest, so it leaves out phonons, as well as grain boundaries, surfaces, spin–orbit coupling and localisation beyond the cell.", "structures found by": "Three supercells of different shapes each had 144 Al and 48 V sites. In each, 9 random atoms of each element swapped places. The long-range order is 1 less the shares of each element's sites that hold the other, so that 0 is random. Each cell was shaken and relaxed on the learned potential PET-MAD, and PBEsol then relaxed its atoms and its cell. The disorder is frozen in, and wasn't annealed. We didn't calculate whether the crystal would hold so much, or would hold it in this form, so a real film may instead have other defects, clusters or a second phase.", "our tests": "We compared about 680 of our results with about 3 defects for each 100 sites, in PBEsol, with the dilute limit by another method and program, which they needn't match exactly. In hosts with ample carriers, about 530 defects with no spin gave a median of 0.99 times that limit, with four fifths between 0.78 and 1.22 times, and all between 0.3 and 2.5. Another 70 weak scatterers, whose limit is under 5 µΩ·cm, gave 0.8 to 2.3 times, and 34 that were run with spin 0.2 to 1.9. In semimetals and other hosts with few carriers, 46 gave 0.1 to 3.3 times. That leaves out the cases that we call unresolved and ten whose guests lay in another place, and no larger amount was compared. The functionals share these errors, so their spread is no bound on them.", "lab check": "This method narrowly passed its lab check on crystals. r²SCAN (or PBEsol, for three with moments) was off by a factor of 1.32 on average, where our limit for passing is 1.35, against the measured residual resistivities of 21 crystals with 2 to 26% of vacancies or solutes. It gave 0.6 to 1.3 times the measured value, but 3.5 times for one nitride whose perfect crystal is unstable. It put in the right order all ten pairs that differ only in amount, and whose measured values differ by over 20%. None had interstitials or exchanged atoms, and none was of NiAl, TiN, Ru, Mo, Rh or Ir.", "doubts": ["Its moments began parallel, and its electrons' spins never flip. Unaligned moments or spin–orbit coupling could raise the value. r²SCAN tends to overestimate metals' moments.", "Some of these results are doubtful; see the notes after them."], "results": {"PBEsol": {"the residual resistivity, in µΩ·cm": 250, "the same from each cell alone, µΩ·cm": [252, 284, 214], "the same from η of 0.2 to 0.6 eV, µΩ·cm": 244, "the same for each spin alone, along the starting moments and against them, as a mean over the cells with spin, µΩ·cm": [500, 500], "the same for the perfect crystal, which should give zero, µΩ·cm": 158.6, "states at the Fermi level, per eV and atom": 0.48, "the perfect crystal's states there": 0.21, "energy over the perfect crystal, eV per atom": 0.111, "mean and largest size of an atom's moment, μB": [0.0, 0.14], "each cell's net moment and the sum of its atoms' moments' sizes, μB": [[0.1]]}, "r²SCAN": {"the residual resistivity, in µΩ·cm": 275, "the same from each cell alone, µΩ·cm": [274, 310, 240], "the same from η of 0.2 to 0.6 eV, µΩ·cm": 268, "the same for each spin alone, along the starting moments and against them, as a mean over the cells with spin, µΩ·cm": [540, 560], "the same for the perfect crystal, which should give zero, µΩ·cm": 113.8, "states at the Fermi level, per eV and atom": 0.4, "the perfect crystal's states there": 0.18, "energy over the perfect crystal, eV per atom": 0.124, "mean and largest size of an atom's moment, μB": [0.08, 1.62], "each cell's net moment and the sum of its atoms' moments' sizes, μB": [[5.0, 12.3], [4.8, 13.9], [7.4, 21.1]]}, "LDA": {"the residual resistivity, in µΩ·cm": 250, "the same from each cell alone, µΩ·cm": [251, 284, 214], "the same from η of 0.2 to 0.6 eV, µΩ·cm": 244, "the same for each spin alone, along the starting moments and against them, as a mean over the cells with spin, µΩ·cm": [500, 500], "the same for the perfect crystal, which should give zero, µΩ·cm": 146.9, "states at the Fermi level, per eV and atom": 0.49, "the perfect crystal's states there": 0.21, "energy over the perfect crystal, eV per atom": 0.115, "mean and largest size of an atom's moment, μB": [0.0, 0.01], "each cell's net moment and the sum of its atoms' moments' sizes, μB": [[0.0, 0.0], [0.0, 0.0], [0.0, 0.0]]}}, "the methods' range, as % of their mean": 10, "each element's rough share of the states at the Fermi level within the atoms' spheres, in PBEsol, %": {"Al": 10, "V": 90}, "the relaxed cells, in PBEsol": {"density, g/cm³": 3.74, "the perfect crystal's density, g/cm³": 3.8, "swelling over the perfect crystal with as many sites, % by volume (unsure by 0.5 points or more)": 1.5, "the largest principal strain of any cell against the perfect crystal, at equal volumes, % (unsure by up to 2 points)": 2.5, "rms move of the atoms from their sites, Å": 0.08, "shortest and typical distance from an atom of the first element to the nearest of the second, Å": {"V–V": [2.44, 2.81], "V–Al": [2.57, 2.64], "Al–Al": [2.59, 2.66]}}, "the first cell": {"vectors, Å": [[7.557, -7.629, 8.119], [-11.321, -3.811, 8.109], [-3.782, -11.466, -8.136]], "atoms, Å": [["Al", -11.45, -15.33, 3.91], ["Al", -9.46, -15.32, 1.95], ["Al", -11.44, -13.36, 1.99], ["Al", 1.9, -13.33, -0.02], ["Al", -7.52, -17.14, 6.03], ["Al", -9.45, -15.33, 6.02], ["Al", -7.51, -15.28, 3.97], ["Al", -5.64, -15.28, 1.97], ["Al", -7.51, -13.31, 2.0], ["Al", -7.54, -15.37, -0.03], ["Al", -5.69, -13.3, -0.05], ["Al", -3.79, -13.32, -2.07], ["Al", -5.67, -11.45, -2.08], ["Al", -3.77, -7.68, -4.08], ["Al", -5.67, -19.02, 10.11], ["Al", 3.79, -13.33, 2.0], ["Al", -5.63, -17.13, 8.08], ["Al", -3.75, -17.15, 6.03], ["Al", -5.63, -15.27, 6.04], ["Al", -3.75, -15.29, 3.97], ["Al", -1.86, -15.32, 1.94], ["Al", -3.78, -13.3, 2.0], ["Al", -3.8, -15.38, -0.03], ["Al", -1.89, -13.31, -0.02], ["Al", -0.02, -13.34, -2.09], ["Al", -1.91, -11.46, -2.07], ["Al", -1.88, -17.14, 8.09], ["Al", -7.55, -9.61, -2.08], ["Al", -1.83, -15.3, 6.04], ["Al", 0.02, -15.44, 4.02], ["Al", 1.89, -15.36, 1.97], ["Al", 0.01, -13.3, 1.94], ["Al", -11.4, -11.4, 4.04], ["Al", -9.46, -11.37, 2.03], ["Al", -3.78, -17.14, 10.15], ["Al", -9.48, -13.38, 8.02], ["Al", -7.51, -13.4, 6.04], ["Al", -9.5, -11.41, 6.06], ["Al", -9.51, -13.4, 4.02], ["Al", -7.54, -11.42, 4.08], ["Al", -5.66, -11.41, 2.02], ["Al", -7.56, -9.53, 2.04], ["Al", -5.66, -9.55, -0.03], ["Al", -3.78, -9.57, -2.09], ["Al", -5.69, -7.68, -2.06], ["Al", 3.79, -11.39, 4.08], ["Al", -5.65, -15.25, 10.14], ["Al", -7.54, -13.37, 10.13], ["Al", -5.62, -13.39, 8.13], ["Al", -3.79, -13.37, 6.1], ["Al", -5.6, -11.44, 6.09], ["Al", -3.76, -11.4, 4.06], ["Al", -1.86, -11.36, 2.02], ["Al", -3.78, -9.53, 2.03], ["Al", -1.9, -9.53, -0.03], ["Al", -0.08, -9.57, -2.07], ["Al", -1.91, -7.63, -2.03], ["Al", -11.33, -7.62, 4.08], ["Al", -9.44, -7.64, 2.02], ["Al", -3.72, -13.36, 10.17], ["Al", -1.81, -13.37, 7.98], ["Al", -1.82, -11.43, 6.09], ["Al", -1.78, -13.34, 4.05], ["Al", 0.03, -11.34, 4.12], ["Al", 1.88, -11.36, 2.0], ["Al", 0.0, -9.51, 2.01], ["Al", 1.82, -13.39, 8.02], ["Al", -3.75, -5.74, -1.99], ["Al", 1.85, -11.45, 6.11], ["Al", 1.83, -13.37, 4.06], ["Al", -9.5, -9.52, 8.13], ["Al", -7.56, -9.5, 6.09], ["Al", -9.45, -7.63, 6.17], ["Al", -7.57, -7.66, 4.08], ["Al", -5.66, -7.67, 2.0], ["Al", -0.05, -13.37, 10.15], ["Al", 3.76, -7.64, 4.05], ["Al", -5.56, -11.5, 10.21], ["Al", -7.55, -9.52, 10.18], ["Al", -7.55, -11.42, 8.12], ["Al", -5.59, -9.55, 8.19], ["Al", -3.74, -9.56, 6.1], ["Al", -5.66, -7.68, 6.17], ["Al", -3.76, -7.68, 4.06], ["Al", -1.88, -7.66, 2.01], ["Al", -3.74, -5.73, 2.04], ["Al", -1.89, -5.7, 0.09], ["Al", -11.38, -9.53, 6.1], ["Al", 5.65, -11.43, 6.12], ["Al", -1.97, -2.0, 0.1], ["Al", -11.3, -5.75, 6.13], ["Al", 5.68, -7.67, 6.1], ["Al", -1.88, -11.46, 10.18], ["Al", -3.69, -9.56, 10.2], ["Al", -1.86, -9.56, 8.12], ["Al", 0.03, -9.49, 6.08], ["Al", -1.88, -7.67, 6.08], ["Al", 0.01, -7.62, 4.06], ["Al", 1.82, -7.62, 2.02], ["Al", -0.04, -5.68, 2.05], ["Al", -0.05, -11.39, 12.22], ["Al", -5.68, -3.81, 2.06], ["Al", 0.01, -9.54, 10.16], ["Al", 1.91, -9.58, 8.14], ["Al", 3.78, -9.55, 6.11], ["Al", 1.92, -7.64, 6.13], ["Al", -7.56, -5.73, 6.19], ["Al", -9.41, -3.81, 6.11], ["Al", -11.32, -19.08, 4.02], ["Al", -5.66, -7.6, 10.12], ["Al", -11.35, -17.2, 1.96], ["Al", -3.82, -5.76, 6.11], ["Al", -5.68, -3.8, 6.14], ["Al", -5.66, -5.71, 4.06], ["Al", -3.8, -1.97, 2.11], ["Al", 1.85, -17.13, -0.02], ["Al", -7.49, -20.95, 6.08], ["Al", -9.42, -19.01, 6.06], ["Al", -5.54, -9.59, 12.2], ["Al", -7.49, -19.01, 4.04], ["Al", -1.86, -7.66, 10.13], ["Al", -7.55, -17.25, 1.95], ["Al", -1.88, -5.87, 8.07], ["Al", 0.05, -5.79, 6.13], ["Al", -5.72, -15.29, -2.08], ["Al", -0.02, -3.83, 4.05], ["Al", 1.89, -3.83, 2.0], ["Al", 0.0, -1.99, 2.02], ["Al", -5.66, -20.93, 8.14], ["Al", -3.79, -20.95, 6.1], ["Al", -5.63, -19.04, 6.08], ["Al", -3.77, -19.11, 4.03], ["Al", -1.86, -19.13, 1.97], ["Al", -3.75, -17.28, 1.93], ["Al", 3.76, -5.71, 6.12], ["Al", -1.85, -15.27, -2.02], ["Al", -0.02, -19.05, 3.95], ["Al", 1.82, -19.07, 2.01], ["Al", -9.45, -13.3, 0.01], ["Al", -7.58, -13.33, -2.1], ["Al", -1.9, -19.07, 6.07], ["Al", -3.73, -11.5, -4.23], ["Al", -3.7, -9.54, -6.13], ["Al", -11.27, -3.88, 8.16], ["V", -11.35, -15.2, 0.03], ["V", -9.41, -17.15, 3.97], ["V", -5.7, -13.38, -4.11], ["V", -7.55, -18.99, 8.07], ["V", -5.6, -17.16, 3.96], ["V", -1.91, -13.41, -4.09], ["V", -1.92, -17.24, 3.94], ["V", 0.03, -15.16, 0.01], ["V", -3.75, -19.01, 8.13], ["V", -7.59, -11.4, 0.01], ["V", -5.61, -9.62, -4.14], ["V", -7.57, -15.28, 8.08], ["V", -5.63, -13.34, 4.04], ["V", -3.76, -11.42, 0.0], ["V", -1.92, -9.54, -4.11], ["V", -3.74, -15.26, 8.09], ["V", 0.03, -13.41, 5.89], ["V", -0.01, -11.43, -0.03], ["V", -9.47, -9.53, 4.09], ["V", -7.54, -7.67, -0.03], ["V", -5.66, -9.54, 4.09], ["V", -3.78, -7.63, 0.0], ["V", 5.61, -13.32, 4.07], ["V", -5.65, -13.35, 12.19], ["V", -3.68, -11.48, 12.23], ["V", -3.73, -11.46, 8.14], ["V", -1.88, -9.49, 4.05], ["V", -0.02, -7.65, -0.05], ["V", 0.01, -11.44, 8.15], ["V", 1.91, -9.48, 4.02], ["V", -9.35, -5.69, 8.16], ["V", -9.42, -5.74, 4.1], ["V", -7.52, -7.72, 8.15], ["V", -5.74, -5.76, 8.12], ["V", -3.77, -3.86, 4.08], ["V", -1.96, -3.82, 2.17], ["V", -3.8, -3.88, 0.07], ["V", -3.78, -7.69, 8.12], ["V", -1.88, -5.73, 4.06], ["V", -0.06, -3.86, 0.06], ["V", -1.88, -9.49, 12.21], ["V", 0.04, -7.71, 8.11], ["V", -1.78, -17.21, 0.02], ["V", 1.88, -5.74, 4.07], ["V", -0.06, -17.2, 1.88], ["V", 3.75, -7.63, 8.15], ["V", -9.47, -13.37, -4.05], ["V", -13.21, -15.38, 1.84]]}, "notes_on_the_results": {"doubts": ["The perfect crystal should give zero, but gives 160 µΩ·cm in PBEsol, 110 µΩ·cm in r²SCAN and 150 µΩ·cm in LDA, as the fit can take low transitions between a crystal's own bands for scattering. But these cells' spectrum in PBEsol is flat on average up to 0.3 eV, and each method's value is within 10% of what its lowest 0.05 eV gives with no fit, so the fit probably doesn't err so here.", "The perfect crystal has few or slow carriers, which so few k-points sample poorly, so with few or weak defects the value may be off severalfold."]}, "run_times": ["relaxations with the learned potential PET-MAD, and not DFT, 4 runs (192 atoms): 23 to 40 s each on 4 vCPUs (AMD EPYC).", "PBEsol test for moments, in VASP, 4 runs (192 atoms): 645 to 1,728 s each on 32 vCPUs (AMD EPYC, Intel Xeon).", "PBEsol relaxation, in VASP, 4 runs (192 atoms): 453 to 3,268 s each on 32 vCPUs (AMD EPYC, Intel Xeon).", "r²SCAN single point with optical matrix elements, in VASP, 6 runs (192 atoms): 1,862 to 16,491 s each on 32 vCPUs (AMD EPYC).", "PBEsol single point with optical matrix elements, in VASP, 6 runs (192 atoms): 1,176 to 6,160 s each on 32 vCPUs (AMD EPYC, Intel Xeon).", "LDA single point with optical matrix elements, in VASP, 6 runs (192 atoms): 1,288 to 4,251 s each on 32 vCPUs (AMD EPYC, Intel Xeon)."]}